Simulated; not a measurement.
{"formula": "Sc3Mg3Pd2", "space_group": "P-62m", "property": "relaxed structure and formation energy", "method": {"name": "r²SCAN", "program": "dft", "known_error": "On alloys and other crystals with few anions or none in our tests, it missed measured formation enthalpies by 0.05 eV per atom and volumes by 1.5% on average. Its competing phases and elements may have used one too. Put on one zero, their energies agreed within 0.13 meV per atom in nine of ten, but about one magnetic run in fifty ended in another state."}, "notes": ["A learned potential took the relaxation's first steps, and DFT finished it. No distortion of lower symmetry was looked for, except any that an order of spins or orbitals brings, so the crystal may be unstable against one.", "The hull is built from a list of measured and predicted phases of these elements, in the same method. Most of those were relaxed by a learned potential and then loosely by DFT, which in a few left the potential's cell as it was.", "In our tests the cohesive energies of 22 transition metals missed by 0.4 eV per atom on average, and a compound carries its elements' errors in proportion.", "The states at the Fermi level are averaged over about 0.1 eV.", "Our list of phases has no other structure of this formula, so none was compared."], "values": {"formation_energy_eV_per_atom": -0.483, "energy_above_hull_meV_per_atom": 6, "cohesive_energy_eV_per_atom": 3.66, "band_gap_eV": 0.0, "states_at_fermi_level_per_eV_per_atom": 0.63, "unenhanced_sommerfeld_coefficient_mJ_per_K2_per_mol_of_atoms": 1.48, "density_g_per_cm3": 4.24, "volume_Å3_per_atom": 20.58, "magnetic_order": "none", "dimensions_of_bonding": 3, "is_polar": false, "nearest_neighbours_Å": {"Sc–Pd": 2.8, "Mg–Pd": 2.98}, "neighbours": {"Sc": "4 Pd at 2.80 Å, 6 Mg (2 at 3.07 and 4 at 3.26 Å) and 2 Sc at 3.33 Å", "Mg": "2 Pd at 2.98 Å, 4 Mg (2 at 3.02 and 2 at 3.33 Å) and 6 Sc (2 at 3.07 and 4 at 3.26 Å)", "Pd": "6 Sc at 2.80 Å, 3 Mg at 2.98 Å and 2 Pd at 3.33 Å"}, "lowest_mixture_of_other_formulas": [{"formula": "Sc5Mg4Pd2", "space_group": "Pbam", "share_of_atoms": 0.458, "formation_energy_eV_per_atom": -0.387, "structure_is_by_analogy": true}, {"formula": "Sc2MgPd2", "space_group": "P4/mbm", "share_of_atoms": 0.327, "formation_energy_eV_per_atom": -0.738, "structure_is_from": "OQMD"}, {"formula": "ScMg4Pd", "space_group": "Cmmm", "share_of_atoms": 0.214, "formation_energy_eV_per_atom": -0.326, "structure_is_by_analogy": true}], "energy_above_that_mixture_meV_per_atom": 6}, "structure": {"cell": {"a": 7.553, "c": 3.333}, "sites": [["Sc", "3f", 0.4272, 0, 0], ["Mg", "3g", 0.7694, 0, 0.5], ["Pd", "2d", "1/3", "2/3", 0.5]], "relaxed_in": "r²SCAN", "before_relaxation": {"source": "a calculated one from the Alexandria database", "space_group": "P-62m", "cell": {"a": 7.574, "c": 3.342}, "sites": [["Sc", "3f", 0.4261, 0, 0], ["Mg", "3g", 0.7686, 0, 0.5], ["Pd", "2d", "1/3", "2/3", 0.5]]}}, "notes_on_the_results": {"notes": ["The formation energy is relative to hcp Sc (ferromagnetic in r²SCAN, unlike the real metal; the moments lower it by about 40 meV per atom), hcp Mg and fcc Pd (ferromagnetic in r²SCAN, unlike the real metal; the moments lower it by about 10 meV per atom).", "The relaxed crystal is itself among the listed phases, one from Alexandria.", "No lower state came from starting with parallel or opposed spins. The first, coarse run had moments, which died in the relaxation."]}, "run_times": {"relaxation_and_ground_state": ["The learned potential PET-MAD, first guess at the structure, which DFT may not use (8 atoms): 15 s on 4 vCPUs (AMD EPYC).", "r²SCAN single point, 14 runs: from 6 s (8 atoms, 275 k-points, light settings) to 2.3 min (16 atoms, 216 k-points, spin-polarised, light settings) on 4 vCPUs, summing to 8.8 min.", "r²SCAN relaxation, 3 runs (8 atoms): from 23 s (275 k-points, spin-polarised, 5 steps) to 29 s (735 k-points, 4 steps) on 4 vCPUs, summing to 78 s.", "r²SCAN single point with band energies (8 atoms, 324 k-points, bands at 144 k-points): 27 s on 4 vCPUs (Intel Xeon 6975P-C).", "Together these used 43 vCPU-minutes."]}}